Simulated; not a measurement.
{"conductor": "Al3Sc (L12)", "boundary": "Σ5 (210)[001] symmetric tilt boundary", "disorientation_deg": 36.9, "guest": "Cl in place of Sc", "series": ["The resistance that guests add to the Σ5 (210)[001] symmetric tilt boundary of Al3Sc (L12)", "The resistance that Cl adds to conductors' grain boundaries"], "method": "Landauer transmission at zero bias between two semi-infinite perfect crystals, from plane-wave PAW DFT in our DFT code, in r²SCAN, PBEsol and LAK (the meta-GGA of Lebeda, Aschebrock and Kümmel), all on one structure. The junction's potential comes from a slab of 318 atoms, with about 15 Å or more of each crystal, k-points that span 38 Å or more, a Gaussian smearing of 0.1 eV and no search for lower electronic states. The program then solved that slab again with Fermi–Dirac occupations at 300 K, on k-points that it chose for an error of 1% in the resistance (120 inequivalent ones in r²SCAN, where the table of runs counts the first run's). Each crystal's potential comes from a bulk run of its own. The plane waves fade out smoothly around 360 eV in r²SCAN, 390 eV in PBEsol and 570 eV in LAK. The conductance per area, G, is averaged over the electrons' energies at 300 K, with the atoms at rest, and is summed over 346 inequivalent k-points in r²SCAN, which the program refined. With G₁ and G₂ the perfect crystals' ballistic conductances, the specific resistance is 1/G − (1/G₁ + 1/G₂)/2, a formula that takes the arriving electrons' directions to be randomised. 1 fΩ m² is 10⁻¹⁵ Ω m². Those sizes and methods are of the cell with 0.89 guests per nm². The clean boundary has the same cutoffs, in its own repeat.", "structure_found_by": "The clean boundary is flat, ordered and at 0 K. 1,721 trials on interatomic potentials, ranked by the learned potential PET-MAD, proposed its forms, at the crystal's own composition. r²SCAN relaxed the best in a periodic bicrystal, whose boundaries are about 13 Å apart, and this is the lowest that ended soundly, or the simplest that ties with it. It was then set between two perfect crystals at r²SCAN's lattice, which were held at the offset of that bicrystal's grains, and r²SCAN relaxed the 20 Å between them again, in a slab with about 7 Å or more of each. At 0.89 guests per nm², a learned potential proposed the guest's sites, r²SCAN relaxed 7 of them, and the lowest sound one was taken. Every cell was relaxed as a bicrystal with guests at one of its two boundaries, whose grains could part and slide, and then between perfect crystals as the clean one was. The guests are an ordered array, and not a random one. The dilute guest had no moment over 0.1 μB, so no cell has spin.", "tests": "On 15 ordered grain boundaries in 11 conductors, 25 Å of each crystal in the slab changed the resistance by at most 0.5%. Relaxing a region about 10 Å thicker around each of those boundaries changed its resistance by at most 2%. As a second code, SIESTA with TBtrans repeated 200 of our smaller ordered boundaries in PBEsol, on the same structures and by the same formula. Of those, 95 had a guest, and 183 were drawn at random. It gave no result on 2 more. Our DFT code's whole resistance differed from SIESTA's by a median 1.3%, and by at most 20%. In seven null tests, in which the guest was the host's own atom in a shaken supercell, the resistance came within 1.5% of the clean boundary's, and our margin for a real change is twice that. Without the refined run, what the guests add in the main method moved by a median 0.2% of the clean boundary's resistance, and by at most 3%, in 51 cells of 19 cases. A null test at copper's coherent twin was then 3.6% off, so without that run the margin is 7% at a boundary that reflects under a tenth.", "lab_check": "We found no usable measurement of what a known amount of an impurity adds to a boundary's resistance. On elemental metals' clean boundaries this method missed its lab check, as in earlier studies, since real polycrystals resisted up to several times as much.", "the_dilute_site": {"about": "In r²SCAN, PBEsol and RPBE, on r²SCAN's structures, scaled to each method's lattice, at a fixed length and at 0 K. A negative energy favours the boundary over the guest's lowest such site in the bulk. In 20 tests, twice the area moved such an energy by about 0.04 eV on average (3 to 6% of the mean size), and by 0.2 eV at most. The lab check above isn't of these energies.", "sort": "in place of Sc", "distance_from_the_boundary's_plane_A": 0.02, "segregation_energy_eV": {"r²SCAN": -1.32, "PBEsol": -0.99, "RPBE": -1.02}}, "by_coverage": [{"guests_per_nm2": 0.89, "guests'_spacing_along_their_rows_and_between_those_A": [9.1, 12.3], "results": {"r²SCAN": {"specific_resistance_fOhm_m2": 2.24, "conductance_per_fOhm_m2": 0.2518, "perfect_crystal's_ballistic_conductance_per_fOhm_m2": 0.576, "percent_of_channels_reflected": 56.3, "program's_estimate_of_the_k_sum's_error_in_the_conductance_percent": 0.9}, "PBEsol": {"specific_resistance_fOhm_m2": 2.15, "conductance_per_fOhm_m2": 0.258, "perfect_crystal's_ballistic_conductance_per_fOhm_m2": 0.579, "percent_of_channels_reflected": 55.4, "program's_estimate_of_the_k_sum's_error_in_the_conductance_percent": 0.9}, "LAK": {"specific_resistance_fOhm_m2": 2.28, "conductance_per_fOhm_m2": 0.2485, "perfect_crystal's_ballistic_conductance_per_fOhm_m2": 0.575, "percent_of_channels_reflected": 56.7, "program's_estimate_of_the_k_sum's_error_in_the_conductance_percent": 0.8}}, "clean_boundary's_specific_resistance_fOhm_m2": {"r²SCAN": 1.54, "PBEsol": 1.48, "LAK": 1.57}, "added_resistance_fOhm_m2": {"r²SCAN": 0.7, "PBEsol": 0.67, "LAK": 0.71}, "added_as_percent_of_the_clean": {"r²SCAN": 45, "PBEsol": 45, "LAK": 46}, "agreement": "All 3 methods with a value have it raise the resistance, by 45% to 46%.", "in_r²SCAN": {"guest's_neighbours_within_1.25_times_its_shortest_bonds_A": {"Al": [2.48, 2.48, 2.68], "Sc": [2.84]}, "widening_over_the_clean_boundary_A": -0.05, "grains'_slide_from_the_start_A": 0.02, "largest_change_in_a_distance_under_3.5_A_from_the_start_A": 0.08, "guest's_Bader_charge_e": "left out, as the program doubted its basins"}}], "the_boundary": {"about": "In r²SCAN, for the clean boundary in the periodic bicrystal. A bond joins unlike atoms within 3.61 Å. An atom is disturbed if its neighbours lie, as a root mean square, over a tenth of the shortest bond from their places in either grain.", "lattice_constants_A": [4.087, 4.087, 4.087], "energy_J_m2": 0.9, "excess_volume_A3_per_A2": 0.41, "repeat's_area_A2": 37.3, "the_boundary's_plane_is": "a glide plane", "disturbed_atoms_per_nm2": 26.8, "net_bonds_missing_per_nm2": 0.0, "shortest_distances_A": {"bicrystal": {"Al–Al": 2.56, "Al–Sc": 2.85, "Sc–Sc": 4.0}, "bulk": {"Al–Al": 2.89, "Al–Sc": 2.89, "Sc–Sc": 4.09}}}, "structure_at_0.89_guests_per_nm2": {"guest's_place_among_the_atoms_between_counted_from_0": 60, "repeat_in_the_plane_A": [[12.2598, 0.0, 0.0], [0.0, 9.1379, 0.0]], "lower_crystal": {"fills_the_heights_below_A": 3.399, "vectors_A": [[4.0866, 0.0, 0.0], [0.0, 9.1379, 0.0], [0.0, -3.6552, 1.8276]], "atoms_A": [["Sc", 4.086, 1.381, 4.77], ["Al", 6.13, -0.446, 5.683], ["Al", 6.13, 2.295, 6.597], ["Al", 4.086, 0.467, 7.511]]}, "atoms_between_A": [["Al", 4.083, 7.776, 3.858], ["Al", 8.176, 7.776, 3.858], ["Al", 0.0, 7.775, 3.86], ["Al", 6.13, 3.21, 3.863], ["Al", 10.219, 3.208, 3.866], ["Al", 2.04, 3.208, 3.866], ["Al", 6.13, 5.952, 4.77], ["Al", 10.221, 5.945, 4.774], ["Al", 2.039, 5.945, 4.774], ["Sc", 4.081, 1.381, 4.78], ["Sc", 8.179, 1.381, 4.78], ["Sc", 0.0, 1.378, 4.785], ["Al", 4.082, 4.131, 5.68], ["Al", 8.178, 4.131, 5.68], ["Al", 0.0, 4.119, 5.699], ["Al", 6.13, 8.688, 5.673], ["Al", 10.224, 8.686, 5.694], ["Al", 2.036, 8.686, 5.694], ["Al", 6.13, 2.302, 6.581], ["Sc", 4.068, 6.859, 6.6], ["Sc", 8.192, 6.86, 6.6], ["Sc", 0.0, 6.853, 6.601], ["Al", 2.037, 2.3, 6.604], ["Al", 10.223, 2.3, 6.605], ["Al", 4.059, 0.458, 7.529], ["Al", 8.202, 0.458, 7.529], ["Al", 6.13, 5.067, 7.514], ["Al", 2.034, 5.026, 7.543], ["Al", 10.226, 5.026, 7.543], ["Al", 0.0, 0.451, 7.569], ["Al", 6.13, 7.831, 8.365], ["Sc", 4.102, 3.21, 8.39], ["Sc", 8.159, 3.21, 8.39], ["Al", 2.003, 7.787, 8.455], ["Sc", 0.0, 3.196, 8.452], ["Al", 10.258, 7.787, 8.455], ["Al", 6.13, 1.361, 9.277], ["Al", 8.199, 5.95, 9.348], ["Al", 4.061, 5.95, 9.349], ["Al", 2.031, 1.394, 9.359], ["Al", 10.229, 1.395, 9.361], ["Al", 0.001, 5.891, 9.397], ["Al", 6.13, 4.22, 10.25], ["Sc", 3.995, 8.7, 10.315], ["Sc", 8.267, 8.7, 10.317], ["Al", 2.115, 4.087, 10.36], ["Al", 10.145, 4.087, 10.36], ["Sc", 0.0, 8.725, 10.458], ["Al", 6.13, 6.924, 10.843], ["Al", 1.953, 6.648, 10.988], ["Al", 10.309, 6.647, 10.988], ["Al", 4.217, 2.359, 11.095], ["Al", 8.044, 2.36, 11.096], ["Al", 0.001, 2.454, 11.221], ["Al", 6.131, 0.614, 11.893], ["Al", 2.071, 1.02, 12.095], ["Al", 10.19, 1.025, 12.099], ["Sc", 8.038, 5.539, 12.299], ["Sc", 4.223, 5.538, 12.3], ["Al", 6.127, 3.13, 12.919], ["Cl", -0.001, 4.29, 13.173], ["Al", 10.165, 7.835, 13.258], ["Al", 2.099, 7.834, 13.259], ["Al", 3.192, 3.187, 13.293], ["Al", 9.055, 3.188, 13.299], ["Al", 6.131, 7.66, 13.344], ["Sc", 4.189, 0.617, 14.107], ["Sc", 8.074, 0.615, 14.108], ["Sc", 0.003, 0.605, 14.122], ["Al", 10.255, 5.344, 14.185], ["Al", 2.007, 5.345, 14.187], ["Al", 6.133, 5.206, 14.435], ["Al", 0.002, 7.023, 15.067], ["Al", 4.098, 6.958, 15.076], ["Al", 8.166, 6.958, 15.076], ["Al", 10.223, 2.206, 15.363], ["Al", 2.041, 2.205, 15.366], ["Al", 6.133, 2.28, 15.41], ["Al", 2.058, 8.732, 16.01], ["Sc", 0.002, 4.177, 16.01], ["Sc", 4.027, 4.166, 16.008], ["Al", 10.206, 8.733, 16.01], ["Sc", 8.238, 4.167, 16.011], ["Al", 6.132, 8.714, 16.047], ["Al", 10.241, 5.996, 16.952], ["Al", 2.024, 5.995, 16.952], ["Al", 0.002, 1.42, 16.965], ["Al", 4.089, 1.406, 16.991], ["Al", 8.176, 1.406, 16.992], ["Al", 6.132, 5.988, 17.003], ["Sc", 0.002, 7.835, 17.873], ["Sc", 4.08, 7.808, 17.878], ["Sc", 8.184, 7.808, 17.878], ["Al", 2.042, 3.271, 17.903], ["Al", 10.223, 3.271, 17.903], ["Al", 6.132, 3.269, 17.925], ["Al", 2.05, 0.516, 18.788], ["Al", 10.215, 0.516, 18.788], ["Al", 6.133, 0.508, 18.794], ["Al", 0.003, 5.09, 18.784], ["Al", 4.074, 5.072, 18.787], ["Al", 8.191, 5.072, 18.787], ["Sc", 0.003, 2.342, 19.706], ["Al", 2.044, 6.912, 19.712], ["Al", 10.221, 6.912, 19.712], ["Al", 6.133, 6.909, 19.716], ["Sc", 4.086, 2.336, 19.728], ["Sc", 8.179, 2.336, 19.728], ["Al", 8.179, 8.734, 20.624], ["Al", 4.086, 8.734, 20.624], ["Al", 0.003, 8.74, 20.618], ["Al", 6.133, 4.158, 20.641], ["Al", 2.045, 4.166, 20.638], ["Al", 10.22, 4.166, 20.638], ["Al", 6.133, 1.418, 21.549], ["Al", 2.044, 1.424, 21.546], ["Al", 10.221, 1.424, 21.546], ["Sc", 8.176, 5.991, 21.538], ["Sc", 4.09, 5.991, 21.538], ["Sc", 0.003, 5.998, 21.54], ["Al", 8.175, 3.248, 22.462], ["Al", 4.09, 3.248, 22.462], ["Al", 0.003, 3.25, 22.458], ["Al", 6.133, 7.817, 22.454], ["Al", 2.047, 7.819, 22.45], ["Al", 10.218, 7.82, 22.45]], "upper_crystal": {"fills_the_heights_above_A": 22.918, "vectors_A": [[-4.0866, 0.0, 0.0], [0.0, -9.1379, 0.0], [0.0, 3.6552, 1.8276]], "atoms_A": [["Sc", 8.176, 7.818, 17.892], ["Al", 6.133, 9.645, 18.806], ["Al", 6.133, 6.904, 19.72], ["Al", 8.176, 8.732, 20.634]]}}, "run_times": ["r²SCAN relaxation between two leads, in our DFT code, 2 runs (74 to 222 atoms): 8 to 21 s each on one H200.", "r²SCAN relaxation of a bicrystal and its third vector, in our DFT code, 2 runs (168 atoms): 9 to 14 s each on one H200.", "r²SCAN transmission in our DFT code, 2 runs (106 to 318 atoms): 87 to 639 s each on one H200.", "PBEsol transmission in our DFT code, 2 runs (106 to 318 atoms): 128 to 663 s each on one H200.", "LAK transmission in our DFT code, 2 runs (106 to 318 atoms): 120 to 2,514 s each on one H200."]}